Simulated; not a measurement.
{"formula": "Hf2MoFe5B2", "space_group": "P4/mbm", "property": "plasma frequency and Fermi velocity", "method": {"name": "r²SCAN", "program": "The DFT code and BoltzTraP2 26.3.1", "known_error": "In our tests on 28 metals, its plasma frequencies missed the measured ones by 13% in the median and were mostly too high, most of all in the magnets Fe and FeSn, at 1.7 and 2.6 times the measured."}, "notes": ["BoltzTraP2 interpolated the bands from 660 irreducible k-points. The sums over the Fermi surface are at 300 K, without spin–orbit coupling. The plasma frequency is Drude's, unscreened. All electrons are taken to have one mean free path λ, which isn't calculated. Correlations that make electrons heavier are left out.", "These are the figures of the magnetic order that is given, and can change much with that order.", "The remaining notes are on the crystal's structure and ground state.", "r²SCAN puts the magnetic metals Cr, Fe and Co too low in energy beside many of their compounds, so one that has been made can seem unstable, most of all where that element is among its competing phases."], "caution": "The crystal's structure or ground state is in some doubt; see the notes after the results.", "structure": {"cell": {"a": 8.804, "c": 2.986}, "sites": [["Hf", "4g", 0.1749, 0.6749, 0], ["Mo", "2a", 0, 0, 0], ["Fe", "2c", 0, 0.5, 0.5], ["Fe", "8j", 0.068, 0.219, 0.5], ["B", "4g", 0.3813, 0.8813, 0]], "relaxed_in": "r²SCAN", "starting_structure": "a calculated one from the Alexandria database"}, "values": {"plasma_frequency_eV": 1.9, "rms_fermi_velocity_1e5_m_per_s": 2.38, "resistivity_times_mean_free_path_1e-16_ohm_m2": 34.8, "lowest_plasma_frequency_eV": 1.29, "highest_plasma_frequency_eV": 2.74, "resistivity_times_mean_free_path_along_best_axis_1e-16_ohm_m2": 17.2, "resistivity_times_mean_free_path_along_worst_axis_1e-16_ohm_m2": 71.6}, "ground_state": {"method": "r²SCAN", "program": "dft", "energy_above_hull_meV_per_atom": 186, "magnetic_order": "antiferromagnetic", "kind_of_order_is_decided_in_this_method": false}, "notes_on_the_results": {"notes": ["The plasma frequency is 1.29 eV in the ab plane and 2.74 along c, with a root mean square of 1.90. On their own k-mesh, these sums have 0.28 states per eV and atom at the Fermi level.", "The resistivity times λ is 71.6 × 10⁻¹⁶ Ω m² in the ab plane and 17.2 along c, with a harmonic mean of 34.8.", "The remaining notes are on the crystal's structure and ground state.", "The magnetic order is undecided, since the lowest states are too close to rank with confidence. DFT often gives a metal weak moments that the real one lacks, so this one's may not be real."]}, "run_times": {"this_property": ["r²SCAN single point with band energies, 6 runs (20 atoms, 352 k-points, spin-polarised): from 1.9 min (bands at 100 k-points) to 8.3 min (bands at 320 k-points) on 16 vCPUs, summing to 28 min.", "BoltzTraP2, band interpolation and Boltzmann transport, 3 runs (20 atoms, 24 bands): from 4 s (100 irreducible k-points) to 8 s (660 irreducible k-points) on 4 vCPUs (AMD EPYC), summing to 17 s.", "Together these used 7.5 vCPU-hours."]}}